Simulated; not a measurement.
{"formula": "LaPO4", "space_group": "Cmcm", "property": "band gap", "method": {"name": "HSE06, without phonons or spin–orbit coupling, but for the values that name the coupling", "program": "dft"}, "notes": ["Coordinates of k are in the reciprocal axes of the conventional cell."], "structure": {"cell": {"a": 7.193, "b": 6.413, "c": 7.287}, "sites": [["La", "4c", 0, 0.1502, 0.25], ["P", "4c", 0, 0.6529, 0.25], ["O", "8f", 0, 0.2006, 0.5819], ["O", "8g", 0.1716, 0.5098, 0.25]], "relaxed_in": "r²SCAN", "starting_structure": "a calculated one from the Open Quantum Materials Database"}, "values": {"band_gap_eV": 7.55, "gap_type": "indirect", "valence_top_at": "zone-boundary point k = (1, 0, 0)", "conduction_bottom_at": "Γ", "least_direct_gap_eV": 7.59, "least_direct_gap_at": "zone-boundary point k = (1, 0, 0)", "band_gap_with_spin_orbit_eV": 7.51}, "measured": ["Measured on LaPO4 (P21/c): band gap 8.7 eV.", "Measured on LaPO4 (P21/c): optical gap 8.0 eV (host exciton creation energy near 10 K)."], "ground_state": {"method": "r²SCAN", "program": "dft", "energy_above_hull_meV_per_atom": 25, "band_gap_eV": 5.43, "magnetic_order": "none"}, "notes_on_the_results": {"notes": ["The gap with spin–orbit coupling is HSE06's, less the 0.04 eV that the coupling takes from the gap in r²SCAN on this structure.", "The remaining notes are on the crystal's structure and ground state.", "The crystal lies 25 meV per atom above another structure of this formula, a measured one (COD 9001647) in space group P2_1/c."], "on_the_method": {"known_error": "In our tests on 19 crystals other than halides to which it gave over 6 eV, HSE06 missed the measured gap, mostly an edge of absorption, by 0.65 eV on average, and was usually too narrow."}}, "run_times": {"this_property": ["HSE06 single point with band energies (12 atoms, 32 k-points, bands at 2 k-points): 11 s on 16 vCPUs (AMD EPYC).", "r²SCAN+SOC single point with band energies (12 atoms, 72 k-points, with a search for the band edges over many further k-points): 12 s on 16 vCPUs (AMD EPYC).", "Together these used 6.1 vCPU-minutes.", "Of these, the runs added for a study of the band edges with spin–orbit coupling (methods run: r²SCAN+SOC) used 3.2 vCPU-minutes.", "A calculation may also rest on runs that weren't added for it."]}}